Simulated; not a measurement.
{"formula": "BaY2O2", "space_group": "I4/mmm", "property": "Raman spectrum", "method": {"name": "harmonic modes at Γ, from force constants by displacements in r²SCAN+rVV10", "program": "The DFT code, with our own scripts for the modes and their symmetries", "known_error": "In our tests on 8 metals, half of 23 measured Raman lines were met within 2.1%, but three were 13 to 15% off."}, "notes": ["Only a few kinds of bond are examined in naming a mode's motion, so it may also stretch others.", "The lines' areas aren't calculated.", "The k-points can move a metal's low modes far: in our tests a denser mesh raised one by half in one metal, and made a large imaginary one real in another.", "Wavevectors q are in the reciprocal axes of the conventional cell."], "caution": "Some of these results are doubtful; see the notes after them.", "structure": {"cell": {"a": 3.961, "c": 18.321}, "sites": [["Ba", "2a", 0, 0, 0], ["Y", "4e", 0, 0, 0.3063], ["O", "4d", 0, 0.5, 0.25]], "relaxed_in": "r²SCAN+rVV10", "starting_structure": "a calculated one from the Alexandria database"}, "values": {"lines_allowed_by_symmetry": 4, "strongest_line_cm-1": null, "strongest_line_percent_of_area": null, "strongest_line_efficiency_1e-9_per_cm_per_sr": null, "total_efficiency_1e-9_per_cm_per_sr": null, "lines": [{"frequency_cm-1": 173, "symmetry": "Eg", "kinetic_energy_and_motion": "Y 99%"}, {"frequency_cm-1": 217, "symmetry": "A1g", "kinetic_energy_and_motion": "Y 100%"}, {"frequency_cm-1": 294, "symmetry": "B1g", "kinetic_energy_and_motion": "O 100%"}, {"frequency_cm-1": 505, "symmetry": "Eg", "kinetic_energy_and_motion": "O 99%; stretches Y–O"}], "optical_modes_by_where_symmetry_allows_them": {"Raman": "A1g + B1g + 2Eg", "infrared": "2A2u + 2Eu"}}, "ground_state": {"method": "r²SCAN+rVV10", "program": "dft", "energy_above_hull_meV_per_atom": 85, "magnetic_order": "none"}, "notes_on_the_results": {"notes": ["In r²SCAN+rVV10 the crystal has no gap, so any laser would be in resonance.", "Its harmonic spectrum, by frozen waves, has a mode of 25i cm⁻¹ at q = (1/2, 0, 0), so the crystal may distort at 0 K, and all of this is for the undistorted structure."]}, "run_times": {"this_property": ["r²SCAN+rVV10 finite-difference Γ-point phonons with their ground state (5 atoms, 675 k-points): 3.5 min on 16 vCPUs (Intel Xeon)."]}}